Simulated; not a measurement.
{"formula": "SrFe12O19", "space_group": "P6_3/mmc", "property": "the electronic and static permittivities, Born charges and optical vibrations at Γ", "method": {"name": "the dielectric response, starting from the crystal as relaxed in r²SCAN0", "program": "our DFT code", "run_in": "r²SCAN, with HSE06's ε∞", "as_run": ["A magnet's response isn't set up here in r²SCAN0, so the crystal was relaxed again in r²SCAN. Its cell is then 0.3% larger, and its gap on the k-mesh is 0.85 eV."], "in_general": "Perturbation theory gives the electronic permittivity and, except in most magnets, the Born charges. Where it can't take the ground state's functional, another stands in. Harmonic vibrations give the ions' part. Against measurements, r²SCAN's electronic permittivity was typically 5% off (HSE06's 2%), at worst 31% high or 66% low, and the top frequency 3%. Across 120 crystals, r²SCAN's static permittivity was typically 4% off below 20, and 21% above. Our DFT code gives the electrons' response and force constants. A repeat uses VASP. Our own scripts take slopes where runs give only forces or Berry phases, impose symmetry and sum rules, find the modes, and apply Gonze and Lee's formulas.", "caveats": ["Our DFT code calculated the vibrations at Γ and the Born charges in r²SCAN, from the forces and the Berry phases with atoms moved, for the relaxed crystal, in its magnetic order. Perturbation theory here doesn't take that functional with spin, so the electronic permittivity is HSE06's, on the same structure. In our tests HSE06's electronic permittivity was 5% below the measured one in MnO, and 7 to 25% below PBEsol+U's in four oxides."]}, "notes": ["A magnet's response isn't set up here in r²SCAN0, so the crystal was relaxed again in r²SCAN. Its cell is then 0.3% larger, and its gap on the k-mesh is 0.85 eV.", "Our DFT code calculated the vibrations at Γ and the Born charges in r²SCAN, from the forces and the Berry phases with atoms moved, for the relaxed crystal, in its magnetic order. Perturbation theory here doesn't take that functional with spin, so the electronic permittivity is HSE06's, on the same structure. In our tests HSE06's electronic permittivity was 5% below the measured one in MnO, and 7 to 25% below PBEsol+U's in four oxides."], "values": {"electronic_permittivity": "5.56 (in HSE06, on the structure from r²SCAN)", "static_permittivity": 26.6, "refractive_index": "2.357 (in HSE06, on the structure from r²SCAN)", "birefringence": "0.134 (in HSE06, on the structure from r²SCAN)", "lowest_optical_vibration_at_Γ_in_cm⁻¹": "47 (in r²SCAN)", "highest_vibration_at_Γ_without_the_longitudinal_shift_in_cm⁻¹": "700 (in r²SCAN)", "highest_vibration_at_Γ_with_the_longitudinal_shift_in_cm⁻¹": 733}, "structure": {"cell": {"a": 5.861, "c": 22.896}, "sites": [["Sr", "2c", "1/3", "2/3", 0.25], ["Fe", "2a", 0, 0, 0], ["Fe", "2b", 0, 0, 0.25], ["Fe", "4f", "1/3", "2/3", 0.5274], ["Fe", "4f", "1/3", "2/3", 0.691], ["Fe", "12k", 0.1688, 0.3376, 0.1092], ["O", "4e", 0, 0, 0.1517], ["O", "4f", "1/3", "2/3", 0.0551], ["O", "6h", 0.8182, 0.6364, 0.25], ["O", "12k", 0.1566, 0.3132, 0.5525], ["O", "12k", 0.4958, 0.9916, 0.1509]], "relaxed_in": "r²SCAN0", "starting_structure": "a measured one from the Crystallography Open Database"}, "notes_on_the_results": {"notes": ["Electronic permittivity ε∞, with the ions held: 5.76 in the plane of a and b and 5.14 along c, with a mean of 5.56. Well below the gap and above the vibrations, the mean gives a refractive index of 2.357, and the birefringence is 0.134, with the lower index for a field along c.", "Born charges in e, as means over directions, with their range over an element's sites: Sr +2.68, Fe +3.17 to +4.81, O −2.87 to −2.28.", "Static permittivity, with the ions free and the cell held: 24.1 in the plane of a and b and 31.6 along c, with a mean of 26.6. Of the 21.1 that the ions add to the mean, 3.16 comes from the vibration at 268 cm⁻¹ (kinetic energy 84% O and 16% Fe), 2.96 from that at 57 cm⁻¹ (81% Fe and 17% Sr) and 2.53 from that at 69 cm⁻¹ (86% Sr). The polar vibrations' mean frequency, weighted by what each adds and taken over inverse squares, is 110 cm⁻¹.", "Optical vibrations at Γ, without the longitudinal shift, run from 47 to 700 cm⁻¹, and number 189. The lowest one's kinetic energy is 70% Fe and 30% O, and the highest one's 99% O. With the field that a long polar wave brings, the highest frequency in any direction is 733 cm⁻¹, and that vibration's kinetic energy is 77% O and 23% Fe.", "For comparison, the crystal was relaxed again and calculated wholly in PBEsol, with a U of 3.5 eV on Fe. Its volume there is 0.8% larger. That gives a mean electronic permittivity of 7.79 and a static one of 29.6, with the lowest vibration at 44 cm⁻¹."]}, "run_times": {"this_calculation": ["Our DFT code, r²SCAN single point, 3 runs (64 atoms, spin-polarised): from 25 s (16 k-points) to 98 s (96 k-points) on 16 vCPUs (Intel Xeon), summing to 3.3 min.", "Our DFT code, r²SCAN relaxation (64 atoms, 50 k-points, spin-polarised, 5 steps): 1.8 min on 16 vCPUs (Intel Xeon).", "Our DFT code, r²SCAN single point with band energies, 3 runs (64 atoms, 98 k-points, spin-polarised): from 69 s (bands at 3 k-points) to 2.6 min (bands at 46 k-points) on 16 vCPUs (Intel Xeon), summing to 5.3 min.", "Our DFT code, r²SCAN finite-difference Γ-point phonons with their ground state (64 atoms, 54 k-points, spin-polarised): 85 min on 16 vCPUs (AMD EPYC).", "Our DFT code, r²SCAN single point with Berry-phase polarisation, 29 runs (64 atoms, 98 k-points, spin-polarised): 6.3 to 67 min each on 32 vCPUs, summing to 10 h.", "Our DFT code, HSE06 single point (64 atoms, 16 k-points, spin-polarised): 97 s on 16 vCPUs (AMD EPYC).", "Our DFT code, HSE06 DFPT permittivity and Born charges with their ground state (64 atoms, 16 k-points, spin-polarised): 9.1 h on 32 vCPUs (AMD EPYC).", "Our DFT code, PBEsol+U single point (64 atoms, 16 k-points, spin-polarised): 32 s on 4 vCPUs (AMD EPYC).", "Our DFT code, PBEsol+U single point (64 atoms, 98 k-points, spin-polarised): 38 s on 16 vCPUs (AMD EPYC).", "Our DFT code, PBEsol+U relaxation (64 atoms, 16 k-points, spin-polarised, 5 steps): 26 s on 16 vCPUs (Intel Xeon).", "Our DFT code, PBEsol+U single point with band energies, 3 runs (64 atoms, 98 k-points, spin-polarised): from 60 s (bands at 3 k-points) to 1.9 min (bands at 14 k-points) on 16 vCPUs (Intel Xeon), summing to 4.5 min.", "Our DFT code, PBEsol+U DFPT Γ-point phonons, permittivity and Born charges with their ground state (64 atoms, 54 k-points, 80-point k-mesh for the field's response in a reduced basis, spin-polarised): 1.8 h on 32 vCPUs (AMD EPYC).", "Together these used 710 vCPU-hours."]}}